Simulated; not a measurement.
{"formula": "Ca2AuAl7", "space_group": "P-4m2", "property": "electric field gradients and quadrupole couplings", "method": {"name": "r²SCAN", "program": "dft", "known_error": "These runs use's own PAW data, which differ from the ground state's."}, "notes": ["The gradients are for atoms at rest. Vzz is the tensor's principal value of largest size. A coupling is the size of eQVzz/h, for the isotope's tabulated quadrupole moment Q (Stone, IAEA, INDC(NDS)-0833, 2021). A site's number counts its element's sites in the structure's order.", "Spin–orbit coupling is left out, which can move the gradients at and beside Au. In our tests it moved some heavy elements' by next to nothing, and Bi's in Bi₂Se₃ by over half."], "caution": "Some of these results are doubtful; see the notes after them.", "structure": {"cell": {"a": 4.248, "c": 11.363}, "sites": [["Ca", "2g", 0, 0.5, 0.2423], ["Au", "1a", 0, 0, 0], ["Al", "1b", 0.5, 0.5, 0], ["Al", "1c", 0.5, 0.5, 0.5], ["Al", "1d", 0, 0, 0.5], ["Al", "2g", 0, 0.5, 0.6411], ["Al", "2g", 0, 0.5, 0.8667]], "relaxed_in": "r²SCAN", "starting_structure": "a calculated one from the Alexandria database"}, "values": {"sites": {"Ca": {"Vzz_1e21_V_per_m2": 0.81, "asymmetry": 0.04, "isotope": "43Ca", "quadrupole_coupling_size_MHz": 0.802, "highest_NQR_line_MHz": 0.172}, "Au": {"Vzz_1e21_V_per_m2": -10.7, "asymmetry": 0.0, "Vzz_axis": "along c", "isotope": "197Au", "quadrupole_coupling_size_MHz": 141, "highest_NQR_line_MHz": 70.6}, "Al1": {"Vzz_1e21_V_per_m2": -1.95, "asymmetry": 0.0, "isotope": "27Al", "quadrupole_coupling_size_MHz": 6.93, "highest_NQR_line_MHz": 2.08}, "Al2": {"Vzz_1e21_V_per_m2": -1.43, "asymmetry": 0.0, "isotope": "27Al", "quadrupole_coupling_size_MHz": 5.08, "highest_NQR_line_MHz": 1.52}, "Al3": {"Vzz_1e21_V_per_m2": -1.43, "asymmetry": 0.0, "isotope": "27Al", "quadrupole_coupling_size_MHz": 5.05, "highest_NQR_line_MHz": 1.52}, "Al4": {"Vzz_1e21_V_per_m2": -1.56, "asymmetry": 0.08, "isotope": "27Al", "quadrupole_coupling_size_MHz": 5.51, "highest_NQR_line_MHz": 1.65}, "Al5": {"Vzz_1e21_V_per_m2": -0.68, "asymmetry": 0.64, "isotope": "27Al", "quadrupole_coupling_size_MHz": 2.43, "highest_NQR_line_MHz": 0.682}}}, "ground_state": {"method": "r²SCAN", "program": "dft", "energy_above_hull_meV_per_atom": 54, "magnetic_order": "none"}, "notes_on_the_results": {"notes": ["By Löwdin's projections in the DFT code, Au's d orbitals hold 9.57 electrons, and dxy + dx²−y² − (dxz + dyz)/2 − dz² is +0.01, with z along the axis of Vzz. These counts move charge from anions to cations, so they compare only between sites with like neighbours, and to about 0.03 electron. A positive imbalance makes Vzz more positive, but uneven p orbitals, which aren't counted, often outweigh it.", "The gradient at Au is less sure than the known error says. Those of linear gold(I) were 11 to 38% too small, and those of square-planar gold(III) up to 1.9 mm/s off, most of all where the measured one is near zero.", "At Ca, Al1, Al2, Al3, Al4 and Al5, a coarser mesh of k-points may change the gradient by up to a quarter, or by 0.04 × 10²¹ V/m² where it is small.", "The remaining notes are on the crystal's structure and ground state.", "The crystal lies 54 meV per atom above another structure of this formula, one built by analogy with a form of Ca₂AuGa₇, in space group P4mm."]}, "run_times": {"this_property": ["r²SCAN single point with electric field gradients (10 atoms, 1,960 k-points): 38 s on 4 vCPUs (Intel Xeon).", "r²SCAN single point with electric field gradients on a coarser k-mesh as a check (10 atoms, 968 k-points): 55 s on 4 vCPUs (Intel Xeon).", "r²SCAN single point (10 atoms, 384 k-points): 45 s on 4 vCPUs (Intel Xeon).", "Together these used 9.2 vCPU-minutes."]}}